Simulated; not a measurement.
{"molecule": "Ta(O)H(OiPr)2", "what": "The cross section and rate for the ionisation of hydridodiisopropoxooxotantalum by electrons, with its polarisability, in the gas", "formula": "C6H15O3Ta", "ligands": {"OiPr": "isopropoxo"}, "about": "Each species is calculated as one molecule in vacuum, in its lowest form found. Molecules are chosen to fill series, and some have never been made.", "method": {"structure": "The lowest form found of the neutral, a singlet, from starts that the learned potential OrbMol-v2 proposed. It was relaxed in ωB97X-D3(BJ), in PySCF.", "cross_section": "The binary-encounter-Bethe (BEB) model of Kim and Rudd (Phys. Rev. A 50, 3954), a formula with no fitted constant, on the binding and kinetic energies of Hartree–Fock orbitals from PySCF 2.15.1. Those are in def2-TZVP. The level with the largest share (90%) of the orbital that ωB97X-D3(BJ)'s ion lacks is moved to ωB97M-V's vertical ionisation energy, as is any that lies above that, and the others keep Hartree–Fock's energies, which are often too deep. The rates depend strongly on those levels, so they're rougher than the peak. It's the total over all the ions that a collision gives, but leaves out excitation followed by autoionisation. Orbitals of like energies are listed together. Atoms beyond Ne have that basis uncontracted, and SBKJC core potentials, after Huo and Kim (Chem. Phys. Lett. 319, 576). Ionisation from those cores is left out.", "on_G₀W₀'s_levels": "The same sum, on ωB97X-D3(BJ)'s orbitals in that basis, with their binding energies from PySCF's G₀W₀ (density-fitted, by analytic continuation), and with no level moved. Each estimates a band of the photoelectron spectrum, without spin–orbit coupling, though beyond about 20 eV a real band often breaks up into satellites. Levels that DFT puts deeper than 40 eV only keep DFT's energies, and are marked so. A level's make-up is Löwdin's, in the free atoms' orbitals.", "dipole_and_polarisability": "ωB97M-V without its VV10 term, in PySCF, with all electrons in x2c-TZVPPall and diffuse functions. The polarisability is the electronic part alone, from the dipole in small static fields."}, "checks_against_measurements": ["On 1 measured peak cross section of a transition metal's compound, BEB on Hartree–Fock's levels is off by 0.30 Å² (2.0%), but that is too few to judge. BEB on G₀W₀'s levels is off by 9.7%.", "The rates, and the cross sections away from the peak, aren't checked.", "On 23 measured first photoelectron bands of transition metals' compounds (mostly closed shells), G₀W₀ is off by a mean of 0.25 eV (2.6%) and at most 0.7 eV, which passes the limit of 5% that was set beforehand. Their deeper levels aren't checked.", "On 16 measured polarisabilities (of hydrides, halides, three metallocenes and OsO4), ωB97M-V is off by a mean of 0.31 Å³ (3.6%), which passes the limit of 6% that was set beforehand, as do its trends. It had no case like this one, so this counts as unchecked."], "vertical_ionisation_energy_eV": {"ωB97M-V": 10.44, "PBE0-D3(BJ)": 9.9, "r²SCAN-D4": 9.52, "B2GP-PLYP-D3(BJ)": 10.26}, "Hartree–Fock_orbitals_[binding_eV,kinetic_eV,electrons]": [[12.1, 36.0, 2], [12.1, 51.9, 2, "moved to the ionisation energy"], [12.4, 48.5, 4], [12.8, 36.4, 2], [13.1, 47.1, 4], [13.8, 52.2, 2], [14.1, 34.4, 4], [14.5, 38.8, 4], [14.9, 27.8, 4], [15.3, 38.0, 4], [16.7, 37.3, 4], [17.4, 38.8, 4], [18.2, 34.7, 4], [22.0, 41.1, 4], [25.7, 35.2, 4], [28.4, 41.4, 4], [32.3, 80.9, 2], [36.3, 70.3, 4], [51.0, 46.2, 6], [89.6, 35.9, 2], [306.1, 436.0, 12], [559.3, 794.5, 6]], "BEB_cross_section_Å²": {"12 eV": 0.137, "15 eV": 1.51, "20 eV": 6.31, "30 eV": 14.0, "50 eV": 21.0, "70 eV": 23.1, "100 eV": 23.1, "200 eV": 19.0, "500 eV": 11.5, "1000 eV": 7.03}, "its_peak": {"eV": 84, "Å²": 23.3}, "BEB_rate_coefficient_for_Maxwellian_electrons_m³_per_s": {"kT = 2 eV": {"value": 2.3e-16, "with_the_methods'_highest_and_lowest_ionisation_energies": [2.3e-16, 2.8e-16]}, "kT = 3 eV": {"value": 2.6e-15, "with_the_methods'_highest_and_lowest_ionisation_energies": [2.6e-15, 2.9e-15]}, "kT = 5 eV": {"value": 2.2e-14, "with_the_methods'_highest_and_lowest_ionisation_energies": [2.2e-14, 2.3e-14]}, "kT = 10 eV": {"value": 1.4e-13, "with_the_methods'_highest_and_lowest_ionisation_energies": [1.4e-13, 1.4e-13]}}, "on_G₀W₀'s_levels": {"G₀W₀_levels_[binding_eV,kinetic_eV,electrons,make-up]": [[10.7, 57.5, 2, "65% O 2p, 22% C 2p"], [10.8, 47.1, 2, "52% O 2p, 27% H 1s"], [11.1, 48.1, 2, "57% O 2p, 22% H 1s"], [11.1, 53.2, 2, "59% O 2p, 24% C 2p"], [11.6, 35.6, 2, "27% H 1s, 25% C 2p"], [11.8, 50.7, 4, "60% O 2p"], [12.2, 48.3, 2, "41% O 2p, 22% C 2p"], [13.2, 35.6, 6, "47% C 2p, 32% H 1s"], [13.4, 40.1, 2, "34% C 2p, 31% O 2p"], [14.1, 28.5, 4, "58% C 2p, 36% H 1s"], [14.1, 37.5, 4, "45% C 2p, 25% H 1s"], [15.2, 35.7, 4, "54% C 2p, 24% O 2p"], [15.9, 36.8, 4, "54% C 2p"], [16.7, 35.2, 4, "48% C 2p, 26% O 2p"], [19.7, 43.0, 2, "26% H 1s, 26% C 2s"], [19.8, 42.1, 2, "26% C 2s, 25% H 1s"], [22.8, 36.0, 4, "48% C 2s, 32% H 1s"], [24.7, 43.3, 4, "52% C 2s, 22% H 1s"], [26.3, 82.5, 2, "81% O 2s"], [30.6, 69.9, 4, "62% O 2s"], [45.8, 46.1, 6, "95% Ta 5p", "DFT's"], [80.0, 36.4, 2, "97% Ta 5s", "DFT's"], [280.1, 435.5, 12, "99% C 1s", "DFT's"], [522.9, 793.8, 6, "100% O 1s", "DFT's"]], "BEB_cross_section_Å²": {"12 eV": 0.41, "15 eV": 2.88, "20 eV": 8.78, "30 eV": 17.5, "50 eV": 25.0, "70 eV": 26.9, "100 eV": 26.6, "200 eV": 21.6, "500 eV": 12.9, "1000 eV": 7.87}, "its_peak": {"eV": 79, "Å²": 27.0}, "BEB_rate_coefficient_for_Maxwellian_electrons_m³_per_s": {"kT = 2 eV": 4.1e-16, "kT = 3 eV": 4e-15, "kT = 5 eV": 3e-14, "kT = 10 eV": 1.7e-13}, "agreement": "Its first level, at 10.68 eV, is 2% above ωB97M-V's vertical ionisation energy without its spin–orbit shift. Its peak is 16% above that on Hartree–Fock's levels, and its rate at kT = 3 eV is 56% above theirs."}, "in_ωB97M-V": {"dipole_moment_D": 2.84, "mean_polarisability_Å³": 18.7}, "atoms_in_ωB97X-D3(BJ)_Å": "Ta 0.000 0.000 0.000; O 0.971 -0.767 -1.198; H -0.999 -1.305 0.727; C 3.074 1.833 0.524; C 2.482 0.943 1.609; C 3.180 -0.407 1.711; O 1.090 0.746 1.345; H 4.131 2.058 0.738; H 2.523 2.784 0.461; H 3.020 1.325 -0.453; H 2.536 1.463 2.581; H 2.711 -1.025 2.492; H 3.115 -0.941 0.750; H 4.243 -0.275 1.965; C -1.792 0.759 -3.072; C -1.366 1.842 -2.091; C -0.103 2.573 -2.529; O -1.147 1.264 -0.800; H -0.985 0.017 -3.192; H -2.694 0.243 -2.710; H -2.014 1.195 -4.058; H -2.186 2.570 -1.962; H 0.189 3.324 -1.779; H -0.264 3.087 -3.490; H 0.724 1.856 -2.656", "run_times": ["ωB97X-D3(BJ) relaxations of a neutral species, with its vibrations, and its single points in four functionals and with spin–orbit coupling, and its ions at that structure, its Hartree–Fock orbitals and its dipole in small fields, in PySCF (25 atoms): 1,541 s on 16 vCPUs (AMD EPYC).", "ωB97X-D3(BJ) single points of a neutral and its cation, with the neutral's Hartree–Fock orbitals and G0W0 levels, in PySCF (25 atoms): 199 s on 16 vCPUs (Intel Xeon)."]}